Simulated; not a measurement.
{"formula": "Sr2LuSbO6", "space_group": "C2/m", "property": "spin–orbit splittings at the band edges", "method": {"name": "r²SCAN with spin–orbit coupling", "program": "dft", "known_error": "In our tests on 11 semiconductors with no atom heavier than tellurium, r²SCAN's split-off energies were typically 5% under the measured ones (in Carrier and Wei, arXiv:cond-mat/0403409), while its gaps are usually too narrow, and its spin splittings have had only one test against measurement (Sakano et al., arXiv:1205.3005)."}, "notes": ["The bands, and so the gap, were made self-consistent with spin–orbit coupling, with no atom moved.", "The crystal has an inversion, which with time reversal keeps every level twofold, so no band's spins are split.", "r²SCAN puts lutetium's filled 4f level too high, so it may form the valence top here or mix into it, where a real crystal's doesn't.", "Coordinates of k are in the reciprocal axes of the conventional cell.", "The remaining notes are on the crystal's structure and ground state.", "The gap in r²SCAN is typically 20 to 30% too narrow, by our tests.", "With spin–orbit coupling a gap in r²SCAN is usually too narrow, so it needn't be nearer the real one than the gap without."], "structure": {"cell": {"a": 9.984, "b": 5.789, "c": 5.825, "beta": 125.23}, "sites": [["Sr", "4i", 0.2483, 0, 0.7396], ["Lu", "2a", 0, 0, 0], ["Sb", "2d", 0, 0.5, 0.5], ["O", "4i", 0.2629, 0, 0.1866], ["O", "8j", 0.0418, 0.2597, 0.3053]], "relaxed_in": "r²SCAN", "starting_structure": "a calculated one from the Alexandria database"}, "values": {"r²SCAN_gap_without_the_coupling_eV": 4.35, "r²SCAN_gap_with_the_coupling_eV": 4.22, "valence_top_at": "zone-boundary point k = (0, 0, 0.5)", "conduction_bottom_at": "Γ", "valence_spin_splitting_meV": 0, "valence_spin_splitting_coefficient_α_eV_Å": 0, "conduction_spin_splitting_meV": 0, "conduction_spin_splitting_coefficient_α_eV_Å": 0}, "ground_state": {"method": "r²SCAN", "program": "dft", "energy_above_hull_meV_per_atom": 0, "magnetic_order": "none"}, "notes_on_the_results": {"notes": ["Without the coupling, neither edge is a threefold level that lies clear of the other bands, so no split-off energy is given."]}, "run_times": {"this_property": ["r²SCAN+SOC single point with band energies (10 atoms, 4×4×4 k-mesh, with a search for the band edges over many further k-points): 7 s on 16 vCPUs (Intel Xeon)."]}}